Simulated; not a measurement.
{"formula": "Na3PS4", "space_group": "P-42_1c", "property": "Seebeck coefficient against doping and temperature", "of": {"carriers": "holes"}, "method": {"name": "Boltzmann equation at a constant relaxation time, on HSE06's bands with spin–orbit coupling, as our own script fitted them to its levels and r²SCAN's", "program": "The DFT code and BoltzTraP2 26.3.1", "known_error": "In our only tests with gaps over 1 eV in r²SCAN, on three oxides and TiCoSb, whose gaps reach 2.2 eV, it fell short of all 14 measured coefficients, typically by a third."}, "notes": ["BoltzTraP2 interpolated the bands from 61 k-points that symmetry leaves distinct, and misses further points near the edges by about 3 meV.", "Each mass is that of one parabolic band with as many holes and the same conductivity or Seebeck coefficient.", "The values without an axis are for grains of all orientations side by side.", "While one sign of carrier conducts, the coefficient depends on how the relaxation time changes with energy, and not on its length. The second set of values has scattering in proportion to the density of states, which in doped crystals missed measurements by more, nearly always falling short, and sometimes had the wrong sign.", "Doping only moves the Fermi level in the static crystal's bands, which is crude at 10²¹ per cm³. Phonon drag and polarons are left out, and whether the crystal can be so doped or so heated isn't calculated.", "The remaining notes are on the crystal's structure and ground state.", "The gap in r²SCAN is typically 20 to 30% too narrow, by our tests."], "caution": "Some of these results are doubtful; see the notes after them.", "values": {"net_doping_per_cm3": [1e+18, 1e+19, 1e+20, 1e+21], "seebeck_coefficient_microvolt_per_K": {"300 K": [588, 392, 211, 81], "600 K": [702, 504, 310, 137], "900 K": [753, 555, 358, 168]}, "seebeck_coefficient_with_scattering_by_density_of_states_microvolt_per_K": {"300 K": [495, 301, 136, 48], "600 K": [620, 422, 234, 88], "900 K": [684, 486, 291, 116]}, "seebeck_coefficient_by_axis_microvolt_per_K": {"a": {"300 K": [595, 399, 216, 83], "600 K": [706, 508, 313, 139], "900 K": [756, 557, 360, 170]}, "c": {"300 K": [578, 382, 202, 79], "600 K": [694, 496, 303, 134], "900 K": [747, 549, 352, 165]}}, "conductivity_over_relaxation_time_1e18_per_ohm_m_s": {"300 K": [0.021, 0.21, 2.1, 19], "600 K": [0.02, 0.2, 2.0, 19], "900 K": [0.018, 0.18, 1.8, 17]}, "conductivity_over_relaxation_time_by_axis_1e18_per_ohm_m_s": {"a": {"300 K": [0.02, 0.2, 2.0, 19], "600 K": [0.019, 0.19, 1.9, 19], "900 K": [0.018, 0.18, 1.8, 17]}, "c": {"300 K": [0.024, 0.24, 2.3, 20], "600 K": [0.021, 0.21, 2.1, 19], "900 K": [0.019, 0.19, 1.8, 17]}}, "fermi_level_below_the_valence_band_top_eV": {"300 K": [-0.1, -0.04, 0.03, 0.16], "600 K": [-0.28, -0.16, -0.03, 0.14], "900 K": [-0.47, -0.3, -0.11, 0.1]}, "conductivity_mass_in_electron_masses": {"300 K": [1.3, 1.3, 1.4, 1.5], "600 K": [1.4, 1.4, 1.4, 1.5], "900 K": [1.6, 1.6, 1.6, 1.7]}, "seebeck_mass_in_electron_masses": {"300 K": [2.1, 2.1, 2.3, 2.8], "600 K": [2.5, 2.5, 2.6, 2.7], "900 K": [2.5, 2.5, 2.5, 2.4]}, "highest_power_factor_over_relaxation_time_1e10_W_per_m_K2_s": {"300 K": 13, "600 K": 35, "900 K": 48}, "doping_at_that_power_factor_per_cm3": {"300 K": 9e+20, "600 K": 1e+21, "900 K": 1e+21}, "seebeck_coefficient_at_that_power_factor_microvolt_per_K": {"300 K": 86, "600 K": 140, "900 K": 168}, "with_a_coefficient_of_at_least_100_microvolt_per_K": {"highest_power_factor_over_relaxation_time_1e10_W_per_m_K2_s": {"300 K": 13}, "doping_at_that_power_factor_per_cm3": {"300 K": 6e+20}, "seebeck_coefficient_at_that_power_factor_microvolt_per_K": {"300 K": 101}}, "gap_of_these_bands_eV": 3.36}, "structure": {"cell": {"a": 6.925, "c": 7.114}, "sites": [["Na", "2a", 0, 0, 0], ["Na", "4d", 0, 0.5, 0.0844], ["P", "2b", 0, 0, 0.5], ["S", "8e", 0.151, 0.1914, 0.3349]], "relaxed_in": "r²SCAN", "starting_structure": "a measured one from the Crystallography Open Database"}, "ground_state": {"method": "r²SCAN", "program": "dft", "energy_above_hull_meV_per_atom": 0, "magnetic_order": "none"}, "notes_on_the_results": {"notes": ["The bands are r²SCAN's, corrected by a fit to HSE06's own levels at 36 k-points. Near the edges the fit misses a point that is left out of it by about 1 meV, on average.", "The bands have a gap of 3.36 eV, against a gap of 2.66 eV in r²SCAN with spin–orbit coupling.", "Within 0.3 eV of their top, the valence bands have maxima at Γ (one valley), at Γ (one valley, 0.02 eV lower) and at Γ (one valley, 0.07 eV lower).", "The highest power factor is sought among the dopings of 10¹⁷ to 10²¹ per cm³ that give the coefficient the carriers' own sign, and leave the Fermi level within 0.5 eV of the gap. At 900 K it is still rising at one of those limits. At 300 K its coefficient is under 100 μV/K in size, so the carriers' own conduction of heat would leave a poor thermoelectric.", "The remaining notes are on the crystal's structure and ground state.", "An estimate puts this formula's other structure higher. It rests on a stored DFT result in the DFT code's r²SCAN+rVV10, shifted by a fit to the scale of the DFT code's r²SCAN. Only the shift depends on a structure that a learned potential relaxed."]}, "run_times": {"this_property": ["r²SCAN+SOC single point with band energies, 4 runs (16 atoms, 36 k-points): from 8 s (bands at 6 k-points) to 40 s (bands at 16 k-points) on 16 vCPUs, summing to 1.8 min.", "Gaussian-process model of a hybrid's correction to the bands, 3 runs: 2 s each on 4 vCPUs (AMD EPYC), summing to 6 s.", "HSE06+SOC single point with band energies, 3 runs (16 atoms, 3×3×3 k-mesh, light settings): from 62 s (bands at 9 k-points) to 2.2 min (bands at 12 k-points) on 32 vCPUs, summing to 5.2 min.", "BoltzTraP2, band interpolation and Boltzmann transport (16 atoms, 16 bands, 61 irreducible k-points): 6 s on 4 vCPUs (AMD EPYC).", "BoltzTraP2, band interpolation and search for valleys (16 atoms, 16 bands, 61 irreducible k-points): 3 s on 4 vCPUs (AMD EPYC).", "Together these used 3.2 vCPU-hours."]}}